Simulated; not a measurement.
{"formula": "TiS2", "space_group": "P-3m1", "property": "surface energy and band edges", "of": {"face": "(0 0 0 1)", "termination": "S, with Ti at 1.41 Å beneath it as cut"}, "method": {"name": "r²SCAN+rVV10 on a slab, with HSE06 for the band edges that are marked so", "program": "dft", "known_error": "In our tests on ten faces, ionisation energies were on average 0.4 eV off in HSE06 and 0.8 in r²SCAN, and up to 1.1 and 1.7 too low (MgO), and seven faces' affinities 0.3 and 0.4 eV off on average, and up to 0.9 and 1.2; the surface energy is untested."}, "notes": ["Layers, chains or molecules can stay where the learned potential left them, with forces under the limit, so the outer atoms' moves are unsure.", "The cut breaks no bond between nearest neighbours.", "The slab is bare and stoichiometric. A learned potential (PET-OMat) chose its cut and starting positions, from which r²SCAN+rVV10 relaxed it, with its middle held. A reconstruction may have been missed."], "caution": "The crystal's structure or ground state is in some doubt; see the notes after the results.", "structure": {"cell": {"a": 3.411, "c": 5.74}, "sites": [["Ti", "1a", 0, 0, 0], ["S", "2d", "1/3", "2/3", 0.2448]], "relaxed_in": "r²SCAN+rVV10", "starting_structure": "a measured one from the Crystallography Open Database", "slab": {"atoms": 12, "thickness_A": 23.0, "surface_cell": {"a": 3.41, "b": 3.41, "gamma": 120.0}}}, "values": {"surface_energy_J_per_m2": 0.18, "cleavage_energy_meV_per_A2": 22.7, "ionisation_energy_eV": 6.09, "electron_affinity_eV": 5.95, "ionisation_energy_hse06_eV": 6.29, "electron_affinity_hse06_eV": 5.67, "gap_at_face_eV": 0.13, "tensile_surface_stress_averaged_over_directions_N_per_m": 0.0, "outer_atoms_move_out_from_slab_middle_A": {"S": 0.01}}, "ground_state": {"method": "r²SCAN+rVV10", "program": "dft", "energy_above_hull_meV_per_atom": 0, "magnetic_order": "none"}, "notes_on_the_results": {"notes": ["The remaining notes are on the crystal's structure and ground state.", "In r²SCAN+rVV10, a gap as narrow as this crystal's is often half the real one, or less."]}, "run_times": {"this_property": ["The learned potential PET-OMat, first guess at the structure, which DFT may not use (3 atoms): 10 s on 4 vCPUs (AMD EPYC).", "The learned potential PET-OMat, screening and relaxations of candidate slabs (at most 128 atoms, 12 faces): 42 s on 16 vCPUs (Intel Xeon).", "r²SCAN+rVV10 relaxation in a fixed cell (9 atoms, 49 k-points, cell with vacuum, 3 steps): 57 s on 4 vCPUs (Intel Xeon).", "r²SCAN+rVV10 relaxation in a fixed cell (12 atoms, 49 k-points, cell with vacuum, 2 steps): 7 s on 16 vCPUs (AMD EPYC).", "r²SCAN+rVV10 single point, 4 runs: from 3 s (3 atoms, 486 k-points) to 16 s (12 atoms, 81 k-points, cell with vacuum) on 4 vCPUs (AMD EPYC), summing to 37 s.", "r²SCAN+rVV10 single point with band energies, 3 runs: from 3 s (3 atoms, 375 k-points, bands at 1 k-point) to 22 s (12 atoms, 81 k-points, bands at 19 k-points, cell with vacuum) on 4 vCPUs (AMD EPYC), summing to 29 s.", "HSE06 single point with band energies (3 atoms, 288 k-points, bands at 3 k-points): 26 s on 16 vCPUs (AMD EPYC).", "HSE06 single point, 2 runs: 11 s (9 atoms, 25 k-points, cell with vacuum) and 30 s (3 atoms, 288 k-points) on 16 vCPUs.", "Together these used 40 vCPU-minutes."]}}